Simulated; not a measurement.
{"formula": "C9H10O4", "space_group": "P-1", "property": "orbital make-up of the electronic states", "method": {"name": "r²SCAN+rVV10, with Löwdin's projections of the states", "program": "our DFT code", "known_error": "In our tests on 61 crystals, our DFT code and VASP agreed within 0.05 eV on a centre and 1 point on a share nine times in ten, but another choice of orbitals often changes a share by 10 to 60% of itself, and typically moves a centre by 0.1 eV, or by 0.3 for an early metal's d and 0.7 for a metal's p."}, "notes": ["Our DFT code projects the states on free atoms' orbitals, made orthogonal by Löwdin's method, and our own script averages over energy, so counts and shares are approximate.", "A shell's centre is the mean energy of the middle 80% of its filled states, over all its element's atoms, and its marks are the means around their 10% and 90% points. Its count includes its share of the bonds, so a formally empty shell has one too.", "What a shell has below the lowest energy that is counted, as in the 2s bands of N, O and F, is left out, so its count can be short.", "Energies are from the valence-band top, and states are counted down to −12 eV. A shell may have gaps between its marks, so its centre is a mean and needn't be a level. Weight in a distant band can pull a mark far out, and the centre too.", "The shares of the highest filled and the lowest empty state are means over any states that are degenerate with them. Those within 0.3 eV can differ, since a flatter band nearby can outweigh that state.", "The rest of the states lies in shells that aren't named, such as most elements' outer s, or in no orbital, as between the atoms.", "The remaining notes are on the crystal's structure and ground state.", "In a crystal of molecules, the gap in r²SCAN+rVV10 was typically 35 to 45% narrower than by G₀W₀ in our tests."], "values": {"filled_shells": {"C 2p": {"electrons_per_atom": 2.6, "centre_eV": -5.2, "lower_mark_eV": -9.1, "upper_mark_eV": -1.2}, "H 1s": {"electrons_per_atom": 0.6, "centre_eV": -5.62, "lower_mark_eV": -9.7, "upper_mark_eV": -2.8}, "O 2p": {"electrons_per_atom": 4.4, "centre_eV": -4.36, "lower_mark_eV": -8.3, "upper_mark_eV": -1.2}}, "shares_within_0.3_eV_of_the_valence_band_top_percent": {"C 2p": 66, "O 2p": 30, "H 1s": 3, "the rest": 1}, "shares_within_0.3_eV_of_the_conduction_band_bottom_percent": {"C 2p": 73, "O 2p": 21, "H 1s": 1, "the rest": 5}, "shares_of_the_highest_filled_state_percent": {"C 2p": 66, "O 2p": 30, "H 1s": 3, "the rest": 1}, "shares_of_the_lowest_empty_state_percent": {"C 2p": 72, "O 2p": 22, "H 1s": 1, "the rest": 5}}, "structure": {"cell": {"a": 6.656, "b": 7.651, "c": 7.798, "alpha": 95.67, "beta": 94.68, "gamma": 96.46}, "sites": [["C", "2i", 0.0239, 0.343, 0.3318], ["C", "2i", 0.0508, 0.8237, 0.6258], ["C", "2i", 0.1078, 0.5684, 0.7725], ["C", "2i", 0.1791, 0.3219, 0.9157], ["C", "2i", 0.2327, 0.4105, 0.4013], ["C", "2i", 0.2441, 0.906, 0.6797], ["C", "2i", 0.3036, 0.6491, 0.8263], ["C", "2i", 0.3523, 0.9577, 0.2134], ["C", "2i", 0.3723, 0.8157, 0.7806], ["H", "2i", 0.0524, 0.1121, 0.4539], ["H", "2i", 0.0977, 0.1964, 0.9387], ["H", "2i", 0.1942, 0.9366, 0.1608], ["H", "2i", 0.2288, 0.4007, 0.0393], ["H", "2i", 0.3095, 0.2975, 0.8443], ["H", "2i", 0.2931, 0.0359, 0.6436], ["H", "2i", 0.361, 0.9647, 0.3544], ["H", "2i", 0.4089, 0.5844, 0.9032], ["H", "2i", 0.43, 0.8489, 0.1614], ["H", "2i", 0.4525, 0.5963, 0.4124], ["O", "2i", 0.0396, 0.4076, 0.8148], ["O", "2i", 0.3114, 0.5599, 0.3505], ["O", "2i", 0.33, 0.3286, 0.503], ["O", "2i", 0.435, 0.1215, 0.1593]], "relaxed_in": "r²SCAN+rVV10", "starting_structure": "a measured one from the Crystallography Open Database"}, "ground_state": {"method": "r²SCAN+rVV10", "program": "our DFT code", "energy_above_hull_meV_per_atom": 214, "magnetic_order": "none"}, "run_times": {"this_property": ["Our DFT code, r²SCAN+rVV10 single point with density of states (46 atoms, 4×4×4 k-mesh, 504-point k-mesh for the density of states): 2.9 min on 16 vCPUs (Intel Xeon)."]}}